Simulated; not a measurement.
{"formula": "PuCoBC", "space_group": "P4/nmm", "property": "Bader charges", "method": {"name": "r²SCAN, with Bader's analysis of the density", "program": "our DFT code", "known_error": "In our tests on over 100 crystals, our DFT code's and VASP's mean charges of an element differed by 0.01 e in the median, and by about 0.3 e at most, in perchlorates, where our DFT code's match a calculation with all the electrons."}, "notes": ["A Bader charge is not an oxidation state: in a salt it's usually smaller, and in an alloy it also counts how the atoms share the space.", "Our own script averages the atoms' charges, and gives any maximum of the density on a bond between two like atoms of a non-metal or metalloid to those atoms.", "Electrons between the atoms, as in an electride, count as an atom's unless the density has a maximum there.", "The values leave out spin–orbit coupling.", "The remaining notes are on the crystal's structure and ground state.", "r²SCAN puts the magnetic metals Cr, Fe and Co too low in energy beside many of their compounds, so one that has been made can seem unstable, most of all where that element is among its competing phases.", "A partly filled 5f shell has several states in r²SCAN, and a calculation can end in one that is up to 0.1 eV per atom above the lowest, with another gap and another ranking of the magnetic orders. In our tests, r²SCAN's volumes for metals with moments on plutonium ran from 6% too small to 10% too large.", "The ground state's moments on plutonium are the spins alone, without the orbital moments that spin–orbit coupling brings. The real moments on plutonium, and their order, may be quite different, and in many such metals they vanish.", "DFT can miss strong correlation in the 5f bands of plutonium, so the real states at the Fermi level may be quite different.", "r²SCAN can give a metal moments that are too large, or that the real one lacks, and can choose the wrong order."], "structure": {"origin_choice": 2, "cell": {"a": 3.58, "c": 7.393}, "sites": [["Pu", "2c", 0.25, 0.25, 0.3262], ["Co", "2a", 0.75, 0.25, 0], ["B", "2c", 0.25, 0.25, 0.8615], ["C", "2c", 0.25, 0.25, 0.648]], "relaxed_in": "r²SCAN", "starting_structure": "a calculated one from the Alexandria database"}, "values": {"mean_charges_e": {"Pu": 1.73, "Co": -0.1, "B": 0.29, "C": -1.91}, "mean_basin_volumes_Å3": {"Pu": 16.9, "Co": 11.1, "B": 6.5, "C": 13.0}}, "ground_state": {"method": "r²SCAN", "program": "our DFT code", "energy_above_hull_meV_per_atom": 16, "magnetic_order": "ferrimagnetic"}, "run_times": {"this_property": ["Our DFT code, r²SCAN single point with Bader charges (8 atoms, 1,024 k-points, spin-polarised): 1.7 min on 4 vCPUs (AMD EPYC)."]}}